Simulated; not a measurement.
{"what": "Modifying a surface, as before an etch: OH replaced by Br, on a rearranged form of hydroxylated tetragonal SrTiO₃(001), SrO-ended, with OH that bridge two Sr and lattice OH", "coverage": "8 exchanges in the cell, which is 6.6 per nm², or 2 for each (1×1) cell of the unreconstructed face (a tetragonal cell, with twice the cubic one's area)", "series": "The coverage changes, through 1, 2, 4, 6 and 8 in the cell.", "method": "Plane-wave PAW DFT in our DFT code, with a smooth cutoff centred on 570 eV, a Γ-centred 2×2 mesh, a dipole correction, and Gaussian smearing of 0.02 eV, extrapolated to zero. Slabs and gases were relaxed in r²SCAN+rVV10. RPBE, rev-vdW-DF2 and HSE06 are single points on the r²SCAN+rVV10 structures and lattice, and of those only rev-vdW-DF2 has dispersion. The cell keeps the untreated lattice, so a modified layer can be strained. Energies have no zero-point, thermal or spin–orbit terms, and none is a barrier. Each slab's energy had a search for lower electronic states, spin-polarised ones included (a lighter one in HSE06). Each gas is the lowest of a few shapes, in each functional's own lowest spin, which needn't be the measured ground state.", "starting_surface": "Sr₂₄Ti₁₆H₁₆O₆₄, over 121.1 Å². The slab was cut from the bulk crystal, with 5 planes, of which the lowest 2 are held. Water was split on it, at places that were sought with the learned potential PET-MAD and ranked in r²SCAN+rVV10. Its back has the same ending, which is held too. This slab is the plain cut of the crystal's low-temperature form, and leaves out any reconstruction of the real face. Its octahedra have turned to tilt mainly about an axis in the plane, unlike the bare slab's. Its indices are the cubic cell's. All that, and any count in its name, describes the surface as it was first made. A further search with nothing added, on learned potentials and then in DFT, found a rearranged form, which is the start here. Its energy against the first, in eV a cell, is -0.54 in r²SCAN+rVV10, -0.67 in RPBE and -0.52 in rev-vdW-DF2. Back bonds broken: none. New ones: none. A real surface needn't have this form.", "search": "Basin hopping with short anneals, on the learned potentials PET-MAD-XS and PET-MAD-S (1.6), which have no spin, tried 11,304 structures, with the added atoms on the surface, in its bonds and beneath it. From the lowest, 200 more were tried on another learned potential. The lowest from a search that began on the surface as it was first made was a start and a candidate too. The lowest structures with other added elements were also tried here, first on a learned potential. The surface's own atoms could move, but none was added or lost beyond the exchange, which fixes only the net composition. A structure didn't count if a molecule had come off (but for a hydride that hydrogen bonds hold), if two like added atoms had bonded, if one lay among the held atoms, or if it stood over 6 Å above the starting top. DFT calculated 21 of them and relaxed 18, with PET-MAD-S choosing the optimiser's steps. The lowest in this cell needn't be the real surface's form, nor one that it can reach.", "known_errors": "This surface's values haven't been checked against measurements. On elemental metals, r²SCAN+rVV10 overbound 14 measured adatoms by a mean 12% of their bonds (0.41 eV), and RPBE erred by 5%. Against nine measured enthalpies of reactions among main-group gases, the bare electronic energies were off by a mean 2% (0.16 eV) in r²SCAN+rVV10, 8% in RPBE, 5% in rev-vdW-DF2 and 2% in HSE06. Against four of tungsten's fluorides, which also lack spin–orbit coupling, r²SCAN+rVV10 overbound by a mean 7% (0.9 eV). Removal energies haven't been checked against measurements, and aren't etch rates. They can jump by several eV between coverages, with how well the hole heals. Of about 1,600 whose remaining atoms another calculation also reached, a fifth were over 10% lower with the rest in its lowest known form. RPBE's removal energies can be far below the others'. In one test each on Si, TiN and HfO₂, relaxing the slabs in RPBE at its own volume raised them by 1, 5 and 19% (up to 0.65 eV), which closed under a fifth of that difference. A second search, twice as hard and from another seed, ended over 0.05 eV a cell above or below the first in 3 of 78 plain overlayers, and in 33 of 76 rebuilt layers. Those 33 differed by a median 3% of the mean reaction energy (0.04 eV), and four by over 10%. On the same structures and one k-point, VASP differed from our DFT code by a mean 0.7% in both 173 reaction energies (0.01 eV) and 100 removal energies (0.03 eV). Lower structures can still have been missed. A rebuilt layer's shift of levels depends on the structure that its search ended in, which all the methods share. In 76 such layers a second search moved it by a mean 22% (0.24 eV) in r²SCAN+rVV10, and by up to 2 eV, with a change of sign. It moved 78 plain overlayers' shifts by a mean 4%, and seven of those by 0.05 to 0.5 eV.", "lowest_structure_in_r²SCAN+rVV10": "Back bonds broken in the cell, besides those of the atoms that were exchanged: 8. Added atoms that lie beneath a neighbour: 1. Atoms other than H, N, O, S and halogens that lie over 1.2 Å from the starting places that they best match: 2 Sr (up to 2.7 Å; 1 lifted by over 1.5 Å, and at most 2.3). New bonds among the surface's own atoms: 2 Sr–O. These changes count from the rearranged start. Of the back bonds of the surface as it was first made it breaks fewer (5), so some may only undo that rearrangement. New bonds to the starting surface's terminal groups aren't counted, though those can take part.", "reaction_energies_eV (negative is downhill)": [{"reaction": "OH(surface) + HBr(g) → Br(surface) + H₂O(g)", "mean_from_the_starting_surface": {"r²SCAN+rVV10": -0.72, "RPBE": -0.73, "rev-vdW-DF2": -0.65, "HSE06": -0.74}, "methods_on_its_sign": "they agree", "mean_from_6_to_8_in_the_cell": {"r²SCAN+rVV10": -0.28, "RPBE": -0.37, "rev-vdW-DF2": -0.26, "HSE06": -0.37}}, {"reaction": "OH(surface) + 1/2 Br₂(g) → Br(surface) + 1/2 O₂(g) + 1/2 H₂(g)", "mean_from_the_starting_surface": {"r²SCAN+rVV10": 1.24, "RPBE": 1.16, "rev-vdW-DF2": 1.33, "HSE06": 1.33}, "methods_on_its_sign": "they agree"}], "taking_off_an_atom": {"about": "The energy to take one atom of the surface into the gas, alone or with ligands from within 5 Å. PET-MAD-S ranked up to 12 unlike atoms that have enough within that reach, mostly with only their own and the nearest others, and DFT relaxed what the easiest of those left behind. That had no further search, so each value is an upper bound on its reaction's energy in this cell. A lone atom was taken from a modified site. Bonds and moves are net changes, since a like atom can drop into the hole. Only these products were tried.", "from_this_surface": [{"leaves_as": "SrBr₂(g)", "its_unpaired_electrons_in_r²SCAN+rVV10": 0, "energy_eV": {"r²SCAN+rVV10": 3.33, "RPBE": 1.69, "rev-vdW-DF2": 3.06, "HSE06": 2.46}, "methods_on_the_sign": "they agree", "bonds_cut": {"Sr–O": 1, "Sr–Br": 4}, "its_ligands": "It had 2 of its 2 ligands already.", "atoms_tried": 8, "largest_move_of_the_rest_Å": 2.11}]}, "the_modified_layer": {"about": "All in r²SCAN+rVV10, as means over each group. For the surface's own atoms, two numbers are the values before and after the modification. Bonds are judged by distance. A back bond joins two of the starting surface's atoms, other than H and terminal groups, and counts as broken once it's 25% longer or another atom has gone into it. ICOHP (more negative for a stronger covalent bond, and not a bond energy) and the bond order ICOBI come from our DFT code's own, still provisional projection, and compare only between bonds of the same elements. Bader's charges are left out where their basins are in doubt. Löwdin's depend on the projection, and show only trends. An H on an anion can lie near enough to Sr to count as bonded to it, here and in the removals, which is only a contact.", "added_atoms": [{"atoms": "3 Br, bonded to 2 Sr", "height_over_those_Å": 1.9, "Bader_charge_e": -0.78, "Löwdin_charge_e": -0.71, "Br–Sr": {"length_Å": 2.955, "range_Å": [2.88, 3.09], "ICOHP_eV": -1.27, "ICOBI": 0.21}}, {"atoms": "2 Br, bonded to 4 Sr", "height_over_those_Å": 1.15, "Bader_charge_e": -0.77, "Löwdin_charge_e": -0.63, "Br–Sr": {"length_Å": 3.129, "range_Å": [3.0, 3.35], "ICOHP_eV": -0.79, "ICOBI": 0.11}}, {"atoms": "1 Br, bonded to 4 Sr and 1 Ti, with at least one of those over 0.6 Å above it", "height_over_those_Å": 1.01, "Bader_charge_e": -0.78, "Löwdin_charge_e": -0.64, "Br–Ti": {"length_Å": 3.059, "ICOHP_eV": -0.94, "ICOBI": 0.16}, "Br–Sr": {"length_Å": 3.09, "range_Å": [3.05, 3.18], "ICOHP_eV": -0.78, "ICOBI": 0.1}}, {"atoms": "1 Br, bonded to 3 Sr", "height_over_those_Å": 1.69, "Bader_charge_e": -0.78, "Löwdin_charge_e": -0.69, "Br–Sr": {"length_Å": 3.038, "range_Å": [2.95, 3.11], "ICOHP_eV": -1.02, "ICOBI": 0.16}}, {"atoms": "1 Br, bonded to 4 Sr and 1 Ti", "height_over_those_Å": 0.81, "Bader_charge_e": -0.77, "Löwdin_charge_e": -0.6, "Br–Ti": {"length_Å": 2.82, "ICOHP_eV": -1.56, "ICOBI": 0.25}, "Br–Sr": {"length_Å": 3.147, "range_Å": [3.09, 3.25], "ICOHP_eV": -0.68, "ICOBI": 0.09}}], "lowest_and_highest_added_atom_over_the_starting_top_Å": [-1.81, 0.63], "mean_distance_to_the_nearest_like_added_atom_Å": {"Br": 3.76}, "the_surface's_atoms": [{"atoms": "7 Sr, bonded to 3 Br of the added atoms", "rise_Å": 0.25, "Bader_charge_e": [1.63, 1.59], "change_of_Löwdin_charge_e": -0.06, "back_bonds_an_atom": {"before": 6.0, "kept": 3.3, "broken": 0.7, "lost_in_the_exchange": 2.0, "new": {"O": 1.0}}, "kept_back_bonds": {"to": "O", "length_Å": [2.621, 2.594], "ICOHP_eV": [-0.69, -0.72], "ICOBI": [0.088, 0.088]}}, {"atoms": "1 lifted Sr, bonded to 4 Br of the added atoms", "rise_Å": 2.34, "Bader_charge_e": [1.63, 1.59], "change_of_Löwdin_charge_e": -0.07, "back_bonds_an_atom": {"before": 6.0, "kept": 1.0, "broken": 3.0, "lost_in_the_exchange": 2.0}, "kept_back_bonds": {"to": "O", "length_Å": [2.569, 2.629], "ICOHP_eV": [-0.9, -0.82], "ICOBI": [0.117, 0.114]}}, {"atoms": "2 Ti, bonded to 1 Br of the added atoms", "rise_Å": -0.04, "Bader_charge_e": [2.33, 2.27], "change_of_Löwdin_charge_e": -0.04, "back_bonds_an_atom": {"before": 6.0, "kept": 5.0, "lost_in_the_exchange": 1.0}, "kept_back_bonds": {"to": "O", "length_Å": [1.93, 1.931], "ICOHP_eV": [-4.83, -4.94], "ICOBI": [0.715, 0.762]}}], "broken_back_bonds_in_the_cell": 8}, "levels_eV": {"about": "The edges are the highest filled and lowest empty levels on the mesh, from the vacuum over the top face. The whole slab's are often states of its untreated back, so the upper half's take only levels with a third or more of their weight above about the starting slab's middle, and can jump by 1 eV or more as a level crosses that share. They are a thin slab's, which may be surface states, and aren't the bulk's ionisation energy or electron affinity.", "edges": {"r²SCAN+rVV10": {"before": {"whole_slab": [-4.96, -2.39], "upper_half": [-4.97, -2.39]}, "after": {"whole_slab": [-6.9, -5.28], "upper_half": [-6.89, -5.01]}}, "HSE06": {"before": {"whole_slab": [-5.65, -1.96], "upper_half": [-5.66, -1.96]}, "after": {"whole_slab": [-7.38, -4.86], "upper_half": [-7.38, -4.58]}}}, "rise_of_the_vacuum_level_over_the_held_atoms'_potential": {"r²SCAN+rVV10": 2.91, "RPBE": 2.79, "rev-vdW-DF2": 2.77, "HSE06": 2.92}}, "other_structures": {"others_that_r²SCAN+rVV10_relaxed_to_within_0.01_to_0.2_eV_a_cell": 7, "some_with_other_sites_or_bonds (which needn't be the next lowest)": [{"r²SCAN+rVV10_energy_above_this_one_eV_a_cell": 0.04, "added_atoms": "3 Br bonded to 3 Sr; 2 Br bonded to 2 Sr; 1 Br bonded to 4 Sr; 1 Br bonded to 4 Sr and 1 Ti; 1 Br bonded to 4 Sr and 1 Ti, with at least one of those over 0.6 Å above it. Broken bonds of the surface's own: 8. New ones: 1."}]}, "structure": {"about": "Relaxed in r²SCAN+rVV10, in Cartesian Å, and without its 68 deepest atoms.", "cell": [[11.005, 0.0, 0.0], [0.0, 11.005, 0.0], [0.0, 0.0, 32.0]], "added": ["Br 6.97 10.03 15.52", "Br 6.45 3.36 15.25", "Br 10.16 7.46 15.17", "Br 10.45 3.51 15.17", "Br 2.81 2.79 13.54", "Br 2.92 8.31 13.44", "Br 10.90 0.04 13.36", "Br 5.58 5.86 13.08"], "others": ["Sr 8.46 1.39 14.65", "Sr 8.67 5.49 13.56", "Sr 6.18 8.89 12.96", "O 8.36 2.71 12.37", "Sr 10.83 8.16 12.36", "Sr 5.67 2.70 12.34", "O 5.36 0.15 12.33", "O 10.86 5.54 12.29", "O 8.32 7.87 12.25", "Sr 10.95 2.88 12.22", "Sr 2.62 5.55 12.22", "Sr 2.86 0.05 12.22", "O 1.39 9.65 10.75", "O 4.09 4.13 10.68", "O 1.41 1.41 10.64", "O 1.41 4.13 10.58", "O 6.83 9.58 10.57", "Ti 8.27 2.73 10.56", "Ti 5.61 11.00 10.55", "O 6.81 4.10 10.53", "O 1.36 6.95 10.51", "Ti 8.22 8.19 10.49", "Ti 10.89 5.53 10.47", "O 9.71 9.60 10.42", "O 4.06 9.66 10.38", "O 4.10 1.43 10.34", "O 6.87 1.40 10.32", "O 4.03 6.86 10.31", "Ti 10.98 10.95 10.30", "Ti 5.57 5.50 10.28", "O 9.65 4.08 10.28", "Ti 2.75 2.79 10.28", "Ti 2.76 8.29 10.28", "O 9.71 1.39 10.27", "O 6.83 6.85 10.18", "O 9.65 6.88 10.11"]}, "run_times": ["r²SCAN+rVV10 relaxation of the starting surface in our DFT code, with other functionals' single points, 2 runs (120 atoms): 995 to 2,414 s each on 16 vCPUs (Intel Xeon).", "r²SCAN+rVV10 relaxations of a gas in our DFT code, with other functionals' single points, 6 runs (2 to 3 atoms): 29 to 800 s each on 8 vCPUs (AMD EPYC, AMD EPYC 9755).", "relaxations with the treatment undone, on the learned potential PET-MAD-S (1.6): 79 s on 16 vCPUs (Intel Xeon 6975P-C).", "HSE06 single points in our DFT code, from r²SCAN+rVV10's states, 2 runs (112 to 120 atoms): 66 to 89 s each on one H100.", "basin hopping on the learned potentials PET-MAD-XS and PET-MAD-S (1.6), 3 runs (112 atoms): 2,073 to 2,255 s each on 16 vCPUs (AMD EPYC).", "random changes to structures, with no calculation: 16 s on 4 vCPUs (AMD EPYC).", "relaxations with a learned potential, and not DFT, 2 runs (112 atoms): 4 to 17 s each on one shared H100.", "r²SCAN+rVV10 relaxations of a coverage's candidates in our DFT code, with other functionals' single points (112 atoms): 3,263 s on 16 vCPUs (AMD EPYC).", "r²SCAN+rVV10 relaxations of the surfaces that products leave behind, in our DFT code, with other functionals' single points (109 atoms): 815 s on 16 vCPUs (AMD EPYC)."]}